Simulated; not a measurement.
{"formula": "KAsF6", "space_group": "R-3m", "property": "point defect", "of": {"defect": "K vacancy"}, "method": {"name": "r²SCAN supercell at one k-point, searched from several starting structures in PBEsol, corrected for its size, and set against HSE06's band edges", "program": "VASP 6.6.1, with our DFT code for the band edges and the permittivity, and pydefect 0.10.1 for the correction"}, "notes": ["Charges from +1 to −1 were calculated, in a supercell of 64 atoms whose images lie 9.8 Å apart. There, at one mean-value k-point, away from Γ, VASP relaxed six defect structures with PBEsol, and then, with r²SCAN, the best at each charge that the defect held. A relaxation stops, often at its first step in the second functional, once it is predicted to gain under 4 meV more in the first or 8 meV in the second, and that gain is counted. One that runs out of steps may have up to 50 meV left. The size correction (after Kumagai and Oba) uses a static permittivity of 4.6 to 5.3 by axis.", "The remaining notes are on the crystal's structure and ground state.", "A measured crystal that otherwise matches it is reported with a distortion to a lower symmetry, which the calculated one lacks.", "The gap of a halide in r²SCAN is typically 25 to 35% too narrow, by our tests."], "caution": "Some of these results are doubtful; see the notes after them.", "structure": {"cell": {"a": 7.376, "c": 7.153}, "sites": [["K", "3a", 0, 0, 0], ["As", "3b", 0, 0, 0.5], ["F", "18h", 0.1104, 0.8896, 0.6424]], "relaxed_in": "r²SCAN", "starting_structure": "a calculated one from the Materials Project"}, "values": {"stable_charges": null, "transition_levels": null, "formation_energy_with_fermi_level_at_valence_band_top_eV": null, "formation_energy_with_fermi_level_in_mid_gap_eV": null}, "ground_state": {"method": "r²SCAN", "program": "our DFT code", "energy_above_hull_meV_per_atom": 0, "magnetic_order": "none"}, "notes_on_the_results": {"notes": ["The band edges are HSE06's, by our DFT code, 8.0 eV apart. Aligned by the mean electrostatic potential, HSE06's valence-band top lies 1.17 eV below r²SCAN's, and its conduction-band bottom 0.51 eV above r²SCAN's, whose gap is 6.28 eV with the supercell's settings. Unless it is said below, a deep level stays put while those edges move, so its depth changes by that edge's shift.", "The defect's levels aren't settled, since at a charge of +1 a run didn't finish or didn't settle.", "The study goes on without counting those runs of the defect, so none of the numbers below is settled. That leaves no calculated state at a charge of +1, though one there may be stable. It may lie far lower, so any formation energy below may be far too high, and any charge beyond those that were calculated is a guess. As the Fermi level rises through the gap, the defect's charge goes from 0 to −1. (0/−1) lies 2.43 eV above the valence-band top and 5.53 eV below the conduction-band bottom: its hole traps itself on a single F (one with 1 As and 1 K neighbours). That comes from the closed shell's own orbital, counted from the band edge, which avoids the self-interaction that spreads such a carrier. This level moves with that edge, so HSE06's shift is no part of its depth.", "At a charge of −1, its 12 nearest F (at first 2.85 to 2.92 Å away) move about 0.05 Å outwards. At a charge of 0 the defect has the trapped hole. 92% of its orbital is on one F. The F's bond to As, of 1.73 Å, lengthens by 0.34 Å, and its bond to K, of 2.82 Å, lengthens by 0.26 Å. The angle between those two bonds closes from 149° to 140°.", "Formation energy, not settled: −0.73 eV with the Fermi level in mid-gap (0.82 eV at the valence-band top and −4.71 eV at the conduction-band bottom), under the conditions of growth that favour the defect most, with a chemical potential, counted from the element at 0 K, of −6.76 eV for K, in equilibrium with F₂ gas at 1000 K and 1 bar and solid AsF₅ from the Materials Project. Under the conditions that favour it least, it costs 3.62 eV more. Where the energy is below zero, the defect would form until it had moved the Fermi level.", "At a charge of 0 the defect can capture an electron from the conduction-band bottom, which frees 5.53 eV. Its luminescence isn't settled, since its levels aren't, so these numbers are only for information. The atoms then move, by 4.8 amu^½ Å in mass-weighted distance, and give 2.33 eV to phonons, so the emission peaks at 3.20 eV. Of that relaxation, 0.51 eV is the correction for the cell's size, mostly for the ions' polarisation beyond it. The motion and its forces are only those within the cell. By the forces that set off that motion, the phonons' mean energy is 45 meV, and so the Huang–Rhys factor is 52. That makes the band 0.76 eV wide at half its height in the cold, and 0.91 eV at 300 K. The two states' parabolas cross 1.1 eV up, which is the classical barrier to capture without light. Any error in HSE06's gap passes into these energies.", "At a charge of +1 at least one starting structure didn't settle, or rearranged the whole cell, and is left out.", "Another form of this crystal is 2 meV per atom lower, so this one may be unstable to a distortion that this supercell can't hold."], "on_the_method": {"known_error": "This sort of defect wasn't checked systematically, but donors' levels deeper than 0.1 eV were 0.4 eV from measured ones on average, and anion vacancies' 0.6 eV; formation energies were 0.5 eV off for Schottky and Frenkel pairs, nearly all in halides, and a like calculation of neutral oxygen vacancies was 0.8 eV off."}}, "run_times": {"this_property": ["Our DFT code, r²SCAN single point (8 atoms, 100 k-points): 7 s on 4 vCPUs (AMD EPYC).", "Our DFT code, HSE06 single point (8 atoms, 54 k-points): 8 s on 16 vCPUs (AMD EPYC).", "Our DFT code, r²SCAN single point with band energies (8 atoms, 160 k-points, bands at 4 k-points): 10 s on 4 vCPUs (AMD EPYC).", "Our DFT code, r²SCAN DFPT Γ-point phonons, permittivity and Born charges with their ground state (8 atoms, 100 k-points, further k-points of its own for the field's response): 16 s on 16 vCPUs (AMD EPYC).", "pydefect, finite-size charge corrections, 12 runs: 2 to 3 s each on 4 vCPUs, summing to 27 s.", "Its runs, timed or not, include those on the perfect crystal, and any on an element, but not those behind its hull of competing phases."]}}